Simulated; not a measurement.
{"material": "amorphous Si₀.₉Y₀.₁O₁.₉₅ on Ge", "family": "amorphous insulators on silicon, germanium and other cubic channels", "design": {"channel": "Ge", "host": "Si", "guest": "Y", "share": 0.1, "nitrogen": 0}, "what": "one cell of amorphous Si₀.₉Y₀.₁O₁.₉₅", "formula": "Y4O76Si35", "method": "Quenched from the melt with the learned potential PET-MAD, which also gave the vibrations, and relaxed with its cell in r²SCAN (our DFT code). The gap with vibrations is from one snapshot, so its difference from the gap at rest is noisy. A gap is at Γ. It passes over one filled level for every 20 anions, and up to as many empty ones that are spread over fewer than ten atoms. The optical permittivity is from r²SCAN in VASP.", "check_against_measurements": {"summary": "This method failed its check, against internal photoemission from one group on 12 channels and photoemission from seven groups on silicon. Between channels, a change in the insulator's conduction edge over the channel's valence edge was 0.68 eV off (root mean square), where 0.5 was allowed and predicting no change gives 0.70. A change of insulator was 0.69 eV off for electrons, against 0.64, and 0.87 for holes, against 0.92. Without silica, both were about twice as far off as predicting no change. Against internal photoemission, the conduction edges of insulators other than silica lay 0.5 eV too low on silicon, on average, and 0.5 eV too high on germanium. Barriers for holes were 0.7 eV too high on average, and Al₂O₃'s and HfO₂'s on silicon 0.9 to 2.3 eV too high. Nine of the alloy channels weren't compared, SiGe among them. The channel's gap, which the barrier for electrons subtracts, is unchecked, as are the density, the permittivity and the bonds.", "properties": {}}, "caveats": ["By our own rule, a cell is partly crystallised if its cations' strongest Bragg peak is over half a perfect crystal's. Glassy ones have 0.15 to 0.4 of it, and some lie between.", "The hybrid's gaps of these glasses can miss those of real films by about 2 eV either way. Silica's is 9.9 eV against a measured 8.9 (Afanas'ev and Stesmans, 2000)."], "quench_ps": 13.8, "partly_crystallised": false, "density_g_cm3": 2.375, "optical_permittivity_zz": 2.165, "gap_ev": {"r2scan": 5.603, "hse06": 6.71, "dielectric_dependent_pbe0": 9.595, "dielectric_dependent_pbe0_with_vibrations": 9.812}, "cations": {"Si": {"anions_around": 4.0, "median_bond_angstrom": 1.618}, "Y": {"anions_around": 5.5, "median_bond_angstrom": 2.257}}, "largest_force_left_ev_angstrom": 0.031, "structure_from_learned_potential": {"lattice_angstrom": [[12.115, 0.0, 0.0], [0.0, 12.115, 0.0], [0.0, 0.0, 12.115]], "sites_fractional": [["Si", 0.5197, 0.2084, 0.5539], ["O", 0.2266, 0.9616, 0.7254], ["O", 0.7846, 0.7586, 0.3552], ["O", 0.4662, 0.3237, 0.5972], ["O", 0.4866, 0.5341, 0.6567], ["O", 0.9303, 0.0583, 0.7494], ["Si", 0.0411, 0.5703, 0.3393], ["Si", 0.674, 0.5725, 0.1745], ["O", 0.1479, 0.553, 0.4213], ["Y", 0.5819, 0.993, 0.2393], ["O", 0.1538, 0.7771, 0.8069], ["O", 0.2509, 0.0219, 0.1439], ["Si", 0.2702, 0.5877, 0.9371], ["Y", 0.2391, 0.8701, 0.0518], ["O", 0.5343, 0.249, 0.0512], ["O", 0.6188, 0.2274, 0.4669], ["O", 0.9052, 0.7758, 0.1662], ["Y", 0.2618, 0.6131, 0.1887], ["O", 0.822, 0.1523, 0.4414], ["O", 0.4256, 0.8652, 0.6089], ["Si", 0.4009, 0.831, 0.299], ["Si", 0.8114, 0.3065, 0.9376], ["O", 0.9608, 0.4605, 0.3285], ["O", 0.1406, 0.5907, 0.9006], ["Si", 0.6712, 0.5186, 0.9338], ["Si", 0.9429, 0.1927, 0.7456], ["O", 0.0928, 0.6074, 0.2245], ["O", 0.214, 0.3059, 0.9242], ["O", 0.9559, 0.677, 0.8341], ["O", 0.3657, 0.518, 0.2859], ["O", 0.2624, 0.1254, 0.3445], ["O", 0.9367, 0.2123, 0.1765], ["O", 0.6325, 0.0496, 0.0754], ["O", 0.215, 0.1763, 0.5455], ["Si", 0.2978, 0.1015, 0.4726], ["Si", 0.4466, 0.4514, 0.5593], ["O", 0.3562, 0.7866, 0.4187], ["O", 0.7832, 0.502, 0.2085], ["O", 0.0299, 0.877, 0.6682], ["Si", 0.1433, 0.2728, 0.4863], ["Si", 0.2296, 0.3581, 0.046], ["O", 0.7689, 0.3397, 0.3517], ["Si", 0.3231, 0.0672, 0.2414], ["O", 0.0683, 0.2244, 0.7801], ["O", 0.4339, 0.1409, 0.2054], ["O", 0.8205, 0.9136, 0.6297], ["Si", 0.2945, 0.0127, 0.8296], ["Si", 0.485, 0.4697, 0.3101], ["O", 0.0309, 0.2229, 0.4364], ["O", 0.1122, 0.3514, 0.1111], ["Si", 0.5273, 0.0729, 0.7688], ["Si", 0.9376, 0.8384, 0.052], ["Si", 0.1339, 0.2018, 0.8939], ["Si", 0.4754, 0.595, 0.7751], ["O", 0.9189, 0.2319, 0.6206], ["Si", 0.7836, 0.7897, 0.2252], ["O", 0.6315, 0.8064, 0.6089], ["O", 0.2205, 0.3438, 0.3989], ["Si", 0.9353, 0.1629, 0.5066], ["Si", 0.7607, 0.7951, 0.6389], ["Si", 0.0741, 0.7051, 0.8852], ["O", 0.3116, 0.7897, 0.208], ["Si", 0.1573, 0.8522, 0.6966], ["O", 0.0445, 0.187, 0.9915], ["O", 0.2889, 0.6918, 0.0168], ["O", 0.5886, 0.1294, 0.8733], ["O", 0.8551, 0.2519, 0.8251], ["O", 0.2207, 0.791, 0.5956], ["O", 0.8444, 0.8081, 0.9595], ["O", 0.9744, 0.0387, 0.5378], ["O", 0.319, 0.4874, 0.5429], ["O", 0.3567, 0.5722, 0.8371], ["O", 0.969, 0.6635, 0.4037], ["O", 0.7478, 0.9178, 0.2156], ["O", 0.6265, 0.5263, 0.0584], ["O", 0.0581, 0.7841, 0.9998], ["Si", 0.8399, 0.6685, 0.4361], ["O", 0.2767, 0.9734, 0.4976], ["O", 0.7042, 0.7016, 0.1621], ["Y", 0.8242, 0.0789, 0.1417], ["O", 0.5094, 0.4613, 0.4422], ["O", 0.7195, 0.3971, 0.9083], ["O", 0.3281, 0.301, 0.1142], ["O", 0.8216, 0.7065, 0.5619], ["O", 0.5652, 0.1385, 0.6588], ["O", 0.7468, 0.2065, 0.0058], ["O", 0.5284, 0.8205, 0.2718], ["O", 0.5569, 0.9419, 0.7617], ["O", 0.911, 0.3531, 0.0128], ["O", 0.4255, 0.1349, 0.4922], ["O", 0.395, 0.0864, 0.7813], ["O", 0.2064, 0.0921, 0.8907], ["O", 0.6917, 0.1408, 0.2771], ["Si", 0.4504, 0.2659, 0.1547], ["Si", 0.001, 0.2771, 0.0829], ["O", 0.7866, 0.5464, 0.421], ["O", 0.3319, 0.9214, 0.9162], ["O", 0.5791, 0.5519, 0.2642], ["O", 0.498, 0.3487, 0.2473], ["Si", 0.9388, 0.9712, 0.6471], ["O", 0.5711, 0.5444, 0.8518], ["Si", 0.831, 0.7109, 0.8698], ["Si", 0.8258, 0.4571, 0.3277], ["Si", 0.6178, 0.1568, 0.9998], ["Si", 0.2075, 0.4525, 0.4815], ["O", 0.771, 0.6049, 0.9198], ["O", 0.7634, 0.753, 0.7652], ["O", 0.3965, 0.9689, 0.3003], ["O", 0.4936, 0.727, 0.7615], ["Si", 0.7221, 0.2179, 0.3815], ["O", 0.9464, 0.9671, 0.0706], ["O", 0.2718, 0.4866, 0.031], ["Si", 0.5269, 0.8337, 0.6877], ["Si", 0.3205, 0.852, 0.5293], ["O", 0.126, 0.3818, 0.5663]]}, "structure_after_r2scan": {"lattice_angstrom": [[12.05, -0.12, 0.152], [-0.12, 12.132, -0.218], [0.152, -0.218, 12.225]], "sites_fractional": [["Si", 0.5203, 0.211, 0.5581], ["O", 0.2256, 0.9521, 0.7266], ["O", 0.7993, 0.7693, 0.3492], ["O", 0.4644, 0.3267, 0.5982], ["O", 0.4885, 0.5364, 0.6576], ["O", 0.9332, 0.0641, 0.7522], ["Si", 0.046, 0.5681, 0.3406], ["Si", 0.6732, 0.5702, 0.1762], ["O", 0.1439, 0.5443, 0.4268], ["Y", 0.5862, 0.995, 0.2352], ["O", 0.1493, 0.7619, 0.7905], ["O", 0.2496, 0.0184, 0.151], ["Si", 0.2692, 0.5856, 0.9375], ["Y", 0.238, 0.8667, 0.0563], ["O", 0.534, 0.2478, 0.0532], ["O", 0.623, 0.2294, 0.4732], ["O", 0.9094, 0.7798, 0.1539], ["Y", 0.2728, 0.613, 0.188], ["O", 0.8244, 0.1575, 0.4416], ["O", 0.4213, 0.8484, 0.6114], ["Si", 0.4054, 0.8338, 0.2964], ["Si", 0.811, 0.3126, 0.9382], ["O", 0.9591, 0.4627, 0.3215], ["O", 0.1402, 0.5876, 0.9018], ["Si", 0.6659, 0.5195, 0.9369], ["Si", 0.9472, 0.1979, 0.746], ["O", 0.1053, 0.6049, 0.2297], ["O", 0.22, 0.3013, 0.9255], ["O", 0.9539, 0.6644, 0.8338], ["O", 0.3645, 0.5195, 0.2911], ["O", 0.2617, 0.1182, 0.3539], ["O", 0.932, 0.2214, 0.1735], ["O", 0.6344, 0.0521, 0.0728], ["O", 0.217, 0.1755, 0.5524], ["Si", 0.3005, 0.099, 0.4788], ["Si", 0.4444, 0.4524, 0.5613], ["O", 0.3592, 0.7889, 0.4135], ["O", 0.7784, 0.4941, 0.2037], ["O", 0.0253, 0.8782, 0.6697], ["Si", 0.1469, 0.2664, 0.4899], ["Si", 0.232, 0.3584, 0.0457], ["O", 0.7684, 0.3437, 0.3555], ["Si", 0.3232, 0.0662, 0.2462], ["O", 0.0734, 0.2303, 0.7789], ["O", 0.4294, 0.1456, 0.2074], ["O", 0.8135, 0.9141, 0.6491], ["Si", 0.2871, 0.0092, 0.8314], ["Si", 0.4833, 0.4724, 0.3138], ["O", 0.0378, 0.2089, 0.4381], ["O", 0.1119, 0.3559, 0.1093], ["Si", 0.5224, 0.0745, 0.7692], ["Si", 0.9396, 0.8422, 0.0413], ["Si", 0.1321, 0.2027, 0.8918], ["Si", 0.4768, 0.5947, 0.7781], ["O", 0.9238, 0.2303, 0.6221], ["Si", 0.7896, 0.7931, 0.2203], ["O", 0.6302, 0.7988, 0.6133], ["O", 0.226, 0.3377, 0.4042], ["Si", 0.9355, 0.1577, 0.5084], ["Si", 0.7592, 0.7916, 0.6427], ["Si", 0.0738, 0.6981, 0.8784], ["O", 0.3173, 0.7906, 0.206], ["Si", 0.1518, 0.8459, 0.6912], ["O", 0.0369, 0.1945, 0.9864], ["O", 0.2903, 0.6913, 0.0167], ["O", 0.5863, 0.1278, 0.8741], ["O", 0.8586, 0.2606, 0.8244], ["O", 0.2121, 0.7888, 0.584], ["O", 0.8469, 0.8117, 0.9496], ["O", 0.9622, 0.032, 0.5391], ["O", 0.3162, 0.4871, 0.548], ["O", 0.3558, 0.5686, 0.8364], ["O", 0.976, 0.6662, 0.402], ["O", 0.7512, 0.9193, 0.2083], ["O", 0.6192, 0.5267, 0.0615], ["O", 0.0597, 0.7857, 0.9886], ["Si", 0.8451, 0.6776, 0.4284], ["O", 0.2846, 0.9719, 0.5053], ["O", 0.7102, 0.6978, 0.1655], ["Y", 0.8268, 0.0822, 0.1347], ["O", 0.5065, 0.4621, 0.4435], ["O", 0.7174, 0.3992, 0.9109], ["O", 0.3282, 0.3055, 0.1149], ["O", 0.8248, 0.7165, 0.5539], ["O", 0.5599, 0.1439, 0.6628], ["O", 0.7474, 0.2096, 0.002], ["O", 0.5337, 0.824, 0.2681], ["O", 0.5509, 0.944, 0.7567], ["O", 0.9089, 0.3616, 0.0149], ["O", 0.4288, 0.1352, 0.4936], ["O", 0.3896, 0.085, 0.7863], ["O", 0.1948, 0.0884, 0.8883], ["O", 0.6953, 0.1419, 0.2793], ["Si", 0.4479, 0.2678, 0.1561], ["Si", 0.9969, 0.2858, 0.0806], ["O", 0.7851, 0.5576, 0.4096], ["O", 0.3221, 0.9219, 0.9176], ["O", 0.579, 0.5557, 0.2695], ["O", 0.4973, 0.3519, 0.248], ["Si", 0.9348, 0.9716, 0.6529], ["O", 0.5688, 0.5432, 0.8541], ["Si", 0.8301, 0.7063, 0.8668], ["Si", 0.8237, 0.4599, 0.3223], ["Si", 0.6184, 0.157, 0.9989], ["Si", 0.2059, 0.4488, 0.4851], ["O", 0.7651, 0.609, 0.9263], ["O", 0.7644, 0.7374, 0.7609], ["O", 0.4007, 0.9713, 0.2977], ["O", 0.4941, 0.7273, 0.7696], ["Si", 0.7254, 0.2207, 0.3843], ["O", 0.9503, 0.971, 0.0631], ["O", 0.274, 0.4868, 0.0288], ["Si", 0.5229, 0.829, 0.6899], ["Si", 0.3205, 0.848, 0.5281], ["O", 0.1225, 0.3774, 0.5676]]}, "run_times": ["r²SCAN and HSE06 on the channel's crystal in our DFT code (8 atoms): 44 s on 16 vCPUs (Intel Xeon).", "melt, quench and vibrations of the glass with PET-MAD, 6 runs (115 atoms): 2,351 to 2,452 s each on 4 vCPUs (AMD EPYC).", "r²SCAN relaxation of the glass in our DFT code, 6 runs (115 atoms): 103 to 440 s each on 16 vCPUs (AMD EPYC).", "levels of the glass in our DFT code, once with HSE06 and twice with dielectric-dependent PBE0, 6 runs (115 atoms): 226 to 365 s each on 16 vCPUs (AMD EPYC).", "melt and quench of the insulator on the channel with PET-MAD, 10 runs (237 atoms): 557 to 1,557 s each on 16 vCPUs (AMD EPYC, Intel Xeon).", "r²SCAN relaxation of the stack in our DFT code, 10 runs (237 atoms): 223 to 497 s each on 16 vCPUs (AMD EPYC, Intel Xeon)."]}